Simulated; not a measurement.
{"formula": "Tl3ThCl7", "space_group": "Cm", "property": "relaxed structure and formation energy", "method": {"name": "r²SCAN+rVV10", "program": "our DFT code"}, "notes": ["The values with spin–orbit coupling rest on a further run, with no atom moved. All the others leave it out. In our tests on ThN and ThTe, the coupling raised the formation energy by 0.01 eV per atom in our DFT code, but by 0.06 and 0.03 in VASP.", "The hull is built from a list of measured and predicted phases of these elements, in the same method. Most of those were relaxed by a learned potential and then loosely by DFT, which in a few left the potential's cell as it was.", "In our tests the cohesive energies of Th to Cm missed by up to 1 eV per atom.", "Without spin–orbit coupling, which lowers free atoms of Tl, Pb, Bi and Po, the cohesive energy is too high.", "A label such as Tl1 counts that element's sites, in the structure's order.", "The formation energy is relative to hcp Tl, fcc Th and Cl₂ molecules.", "Thorium has no stable isotope, so this crystal is radioactive.", "Without spin–orbit coupling, the gap in r²SCAN+rVV10 of a halide of Tl or Pb is typically about 10% too narrow.", "With spin–orbit coupling a gap in r²SCAN+rVV10 is usually too narrow, so it needn't be nearer the real one than the gap without."], "caution": "Some of these results are doubtful; see the notes after them.", "structure": {"cell": {"a": 9.033, "b": 10.615, "c": 7.394, "beta": 109.87}, "sites": [["Tl", "2a", 0, 0, 0], ["Tl", "4b", 0.0796, 0.2446, 0.4498], ["Th", "2a", 0.497, 0, 0.9186], ["Cl", "2a", 0.1729, 0, 0.7069], ["Cl", "2a", 0.3833, 0, 0.2134], ["Cl", "2a", 0.6677, 0, 0.6753], ["Cl", "4b", 0.2292, 0.3407, 0.1425], ["Cl", "4b", 0.4204, 0.2381, 0.7588]], "relaxed_in": "r²SCAN+rVV10", "before_relaxation": {"source": "a calculated one from the Alexandria database", "space_group": "Cm", "cell": {"a": 10.742, "b": 10.085, "c": 8.453, "beta": 121.59}, "sites": [["Tl", "2a", 0, 0, 0], ["Tl", "4b", 0.0071, 0.2665, 0.5104], ["Th", "2a", 0.4402, 0, 0.9621], ["Cl", "2a", 0.1277, 0, 0.7462], ["Cl", "2a", 0.3454, 0, 0.2117], ["Cl", "2a", 0.6205, 0, 0.8197], ["Cl", "4b", 0.1252, 0.317, 0.2119], ["Cl", "4b", 0.3547, 0.2316, 0.7496]]}}, "values": {"formation_energy_eV_per_atom": -1.841, "energy_above_hull_meV_per_atom": 37, "cohesive_energy_eV_per_atom": 3.89, "band_gap_eV": 4.09, "gap_is_direct": false, "least_direct_gap_eV": 4.21, "density_g_per_cm3": 5.45, "volume_Å3_per_atom": 30.31, "magnetic_order": "none", "formation_energy_with_spin_orbit_eV_per_atom": -1.79, "band_gap_with_spin_orbit_eV": 3.83, "least_direct_gap_with_spin_orbit_eV": 3.93, "dimensions_of_bonding": 3, "is_polar": true, "nearest_neighbours_Å": {"Th–Cl": 2.71, "Tl–Cl": 3.07}, "neighbours": {"Tl1": "7 Cl at 3.07 to 3.42 Å", "Tl2": "7 Cl at 3.09 to 3.38 Å", "Th": "7 Cl at 2.71 to 2.81 Å", "Cl1, Cl2, Cl3, Cl4 and Cl5": "1 Th at 2.71 to 2.81 Å and 3 Tl at 3.07 to 3.42 Å"}, "lowest_mixture_of_other_formulas": [{"formula": "Tl2ThCl6", "space_group": "C2/c", "share_of_atoms": 0.818, "formation_energy_eV_per_atom": -2.025, "structure_is_by_analogy": true}, {"formula": "TlCl", "space_group": "Pm-3m", "share_of_atoms": 0.182, "formation_energy_eV_per_atom": -1.214, "structure_is_from": "the Materials Project"}], "energy_above_that_mixture_meV_per_atom": 37}, "notes_on_the_results": {"notes": ["DFT reaches this structure both by itself and after a learned potential has taken the relaxation's first steps. No distortion of lower symmetry was looked for, except any that an order of spins or orbitals brings, so the crystal may be unstable against one.", "The crystal's relaxation moved far from the starting structure.", "Through its 7 Cl, Tl1 shares a face with 1 Th, edges with 4 Tl and 1 Th, and corners with 6 Tl and 2 Th. Through its 7 Cl, Tl2 shares edges with 5 Tl and 3 Th, and corners with 4 Tl and 1 Th. Through its 7 Cl, Th shares a face with 1 Tl, edges with 7 Tl, and corners with 4 Tl.", "No moments survive from a start with parallel spins.", "The band gap is indirect, from the zone-boundary point k = (0.5, 0.5, 0) to a point near k = (0.04, 0.79, −0.5). The least direct gap lies at a point near k = (0.04, 0.75, 0.48). Here k is in the reciprocal axes of the conventional cell."], "on_the_method": {"known_error": "On compounds with a large volume per atom in our tests, it missed measured formation enthalpies by 0.06 eV per atom and volumes by 1.7% on average. Its competing phases and elements may have used any of our builds. Put on one zero, their energies agreed within 0.13 meV per atom in nine of ten, but about one magnetic run in fifty ended in another state."}}, "run_times": {"relaxation_and_ground_state": ["The learned potential PET-MAD, first guess at the structure, which DFT may not use (11 atoms): 11 s on 4 vCPUs (Intel Xeon).", "Our DFT code, r²SCAN+rVV10 single point, 3 runs (11 atoms): from 10 s (18 k-points) to 30 s (32 k-points, spin-polarised) on 4 vCPUs (Intel Xeon), summing to 68 s.", "Our DFT code, r²SCAN+rVV10 relaxation, 3 runs (11 atoms): from 9 s (120 k-points, 2 steps) to 29 s (32 k-points, 9 steps) on 16 vCPUs, summing to 50 s.", "Our DFT code, r²SCAN+rVV10 relaxation, 2 runs (11 atoms, 18 k-points): 24 s (4 steps) and 33 s (8 steps) on 4 vCPUs (Intel Xeon).", "Our DFT code, r²SCAN+rVV10 single point with band energies, 3 runs (11 atoms, 36 k-points): from 7 s (bands at 39 k-points) to 12 s (bands at 73 k-points) on 16 vCPUs, summing to 27 s.", "Our DFT code, r²SCAN+rVV10+SOC single point with band energies, 2 runs (11 atoms, 18 k-points): 15 s (bands at 13 k-points) and 21 s (with a search for the band edges over many further k-points) on 16 vCPUs (Intel Xeon).", "Together these used 39 vCPU-minutes."]}}